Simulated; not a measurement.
{"what": "Modifying a surface, as before an etch: added Br, on bare Ag(100)", "coverage": "1 Br atom in the cell, which is 0.8 per nm², or 1/16 for each (1×1) cell of the unreconstructed face", "series": "The coverage changes, through 1, 4, 8, 12, 16 and 24 in the cell.", "method": "Plane-wave PAW DFT in our DFT code, with a smooth cutoff centred on 570 eV, a Γ-centred 3×3 mesh, a dipole correction, and Gaussian smearing of 0.2 eV, extrapolated to zero. Slabs and gases were relaxed in r²SCAN+rVV10. RPBE and rev-vdW-DF2 are single points on the r²SCAN+rVV10 structures and lattice, and of those only rev-vdW-DF2 has dispersion. The cell keeps the untreated lattice, so a modified layer can be strained. Energies have no zero-point, thermal or spin–orbit terms, and none is a barrier. Each slab's energy had a search for lower electronic states, spin-polarised ones included. Each gas is the lowest of a few shapes, in each functional's own lowest spin, which needn't be the measured ground state.", "starting_surface": "Ag₈₀, over 132.9 Å². The slab was cut from the bulk crystal, with 5 atomic layers. The lowest 2 are held at the bulk's places.", "search": "Basin hopping with short anneals, on the learned potentials PET-MAD-XS and PET-MAD-S (1.6), which have no spin, tried 7,319 structures, with the added atoms on the surface, in its bonds and beneath it. The lowest structures with other added elements were also tried here, first on a learned potential. The surface's own atoms could move, but none was added or lost. A structure didn't count if a molecule had come off, if two like added atoms had bonded, if one lay among the held atoms, or if it stood over 6 Å above the starting top. DFT calculated 3 of them and relaxed 2, with PET-MAD-S choosing the optimiser's steps. DFT ranked them without spin, apart from the few that had a search for lower states. The lowest in this cell needn't be the real surface's form, nor one that it can reach.", "known_errors": "This kind's check against measurements passed for structures, and missed for energies and levels. In r²SCAN+rVV10, 25 bond lengths of adatoms on metals, Si and Ge were off by a mean 1.3% (0.03 Å), and the commonest site was right in all 30 layers, though for I on Ni(100) the lowest structure was a rebuilt one, and not the measured overlayer. It overbound H, O, Cl and I on metals by a mean 12% of the bond to the free atom (0.41 eV in 14 cases, against a mark of 8%), and by 28% in the four with a halogen. On those 14, rev-vdW-DF2 erred by 12% and RPBE by 5%. They take the lowest calculated coverage, which can be below the measured one. In r²SCAN+rVV10, eight changes of a work function, ionisation energy or electron affinity were off by a mean 38% (0.51 eV, against a mark of 25%), and 11 of 12 measured signs were right. The largest error was 87% (2.6 eV), for O on diamond, where the search found a rebuilt layer that the real surface needn't have. Against nine measured enthalpies of reactions among main-group gases, the bare electronic energies were off by a mean 2% (0.16 eV) in r²SCAN+rVV10, 8% in RPBE, 5% in rev-vdW-DF2 and 2% in HSE06. Against four of tungsten's fluorides, which also lack spin–orbit coupling, r²SCAN+rVV10 overbound by a mean 7% (0.9 eV). Removal energies haven't been checked against measurements, and aren't etch rates. They can jump by several eV between coverages, with how well the hole heals. Of about 1,600 whose remaining atoms another calculation also reached, a fifth were over 10% lower with the rest in its lowest known form. RPBE's removal energies can be far below the others'. In one test each on Si, TiN and HfO₂, relaxing the slabs in RPBE at its own volume raised them by 1, 5 and 19% (up to 0.65 eV), which closed under a fifth of that difference. A second search, twice as hard and from another seed, ended over 0.05 eV a cell above or below the first in 3 of 78 plain overlayers, and in 33 of 76 rebuilt layers. Those 33 differed by a median 3% of the mean reaction energy (0.04 eV), and four by over 10%. On the same structures and one k-point, VASP differed from our DFT code by a mean 0.7% in both 173 reaction energies (0.01 eV) and 100 removal energies (0.03 eV).", "lowest_structure_in_r²SCAN+rVV10": "The added atoms lie on the surface, and break none of its back bonds.", "reaction_energies_eV (negative is downhill)": [{"reaction": "1/2 Br₂(g) → Br(surface)", "mean_from_the_starting_surface": {"r²SCAN+rVV10": -2.09, "RPBE": -1.29, "rev-vdW-DF2": -1.72}, "methods_on_its_sign": "they agree"}, {"reaction": "Br(g) → Br(surface)", "mean_from_the_starting_surface": {"r²SCAN+rVV10": -3.26, "RPBE": -2.4, "rev-vdW-DF2": -2.96}, "methods_on_its_sign": "they agree"}, {"reaction": "HBr(g) → Br(surface) + 1/2 H₂(g)", "mean_from_the_starting_surface": {"r²SCAN+rVV10": -1.57, "RPBE": -0.81, "rev-vdW-DF2": -1.28}, "methods_on_its_sign": "they agree"}], "taking_off_an_atom": {"about": "The energy to take one atom of the surface into the gas, alone or with ligands from within 5 Å. PET-MAD-S ranked up to 12 unlike atoms that have enough within that reach, mostly with only their own and the nearest others, and DFT relaxed what the easiest of those left behind. That had no further search, so each value is an upper bound on its reaction's energy in this cell. A lone atom was taken from a modified site. Bonds and moves are net changes, since a like atom can drop into the hole. Only these products were tried.", "from_this_surface": [{"leaves_as": "Ag(g)", "its_unpaired_electrons_in_r²SCAN+rVV10": 1, "energy_eV": {"r²SCAN+rVV10": 3.58, "RPBE": 2.24, "rev-vdW-DF2": 3.12}, "methods_on_the_sign": "they agree", "bonds_cut": {"Ag–Ag": 8, "Ag–Br": 1}, "atoms_tried": 1, "largest_move_of_the_rest_Å": 0.18}, {"leaves_as": "AgBr(g)", "its_unpaired_electrons_in_r²SCAN+rVV10": 0, "energy_eV": {"r²SCAN+rVV10": 3.9, "RPBE": 2.05, "rev-vdW-DF2": 3.28}, "methods_on_the_sign": "they agree", "bonds_cut": {"Ag–Ag": 8, "Ag–Br": 3}, "its_ligands": "It had 1 of its 1 ligand already.", "atoms_tried": 2, "largest_move_of_the_rest_Å": 0.08}], "from_the_starting_surface": [{"leaves_as": "Ag(g)", "its_unpaired_electrons_in_r²SCAN+rVV10": 1, "energy_eV": {"r²SCAN+rVV10": 3.69, "RPBE": 2.36, "rev-vdW-DF2": 3.23}, "methods_on_the_sign": "they agree", "bonds_cut": {"Ag–Ag": 8}, "atoms_tried": 1, "largest_move_of_the_rest_Å": 0.04}]}, "the_modified_layer": {"about": "All in r²SCAN+rVV10, as means over each group. For the surface's own atoms, two numbers are the values before and after the modification. Bonds are judged by distance. A back bond joins two of the starting surface's atoms, other than H and terminal groups, and counts as broken once it's 25% longer or another atom has gone into it. ICOHP (more negative for a stronger covalent bond, and not a bond energy) and the bond order ICOBI come from our DFT code's own, still provisional projection, and compare only between bonds of the same elements. Bader's charges are left out where their basins are in doubt. Löwdin's depend on the projection, and show only trends.", "added_atoms": [{"atoms": "1 Br, bonded to 4 Ag", "height_over_those_Å": 1.92, "Bader_charge_e": -0.49, "Löwdin_charge_e": -0.52, "Br–Ag": {"length_Å": 2.845, "ICOHP_eV": -0.65, "ICOBI": 0.11}}], "lowest_and_highest_added_atom_over_the_starting_top_Å": [1.96, 1.96], "mean_distance_to_the_nearest_like_added_atom_Å": {"Br": 11.53}, "the_surface's_atoms": [{"atoms": "4 Ag, bonded to 1 Br of the added atoms", "rise_Å": 0.04, "Bader_charge_e": [-0.02, 0.09], "change_of_Löwdin_charge_e": 0.12, "back_bonds_an_atom": {"before": 8.0, "kept": 8.0}, "kept_back_bonds": {"to": "Ag", "length_Å": [2.87, 2.893], "ICOHP_eV": [-0.65, -0.61], "ICOBI": [0.105, 0.098]}}], "broken_back_bonds_in_the_cell": 0}, "levels_eV": {"work_function_before_and_after": {"r²SCAN+rVV10": [4.28, 4.51], "RPBE": [4.05, 4.28], "rev-vdW-DF2": [4.53, 4.74]}, "its_change": {"r²SCAN+rVV10": 0.24, "RPBE": 0.24, "rev-vdW-DF2": 0.21}}, "other_structures": {"others_that_r²SCAN+rVV10_relaxed_to_within_0.01_to_0.2_eV_a_cell": 0, "some_with_other_sites_or_bonds (which needn't be the next lowest)": [{"r²SCAN+rVV10_energy_above_this_one_eV_a_cell": 0.58, "added_atoms": "1 Br bonded to 4 Ag. Broken bonds of the surface's own: 8. New ones: 8."}]}, "structure": {"about": "Relaxed in r²SCAN+rVV10, in Cartesian Å, and without its 48 deepest atoms.", "cell": [[11.53, 0.0, 0.0], [0.0, 11.53, 0.0], [0.0, 0.0, 28.0]], "added": ["Br 8.65 8.65 12.09"], "others": ["Ag 7.17 10.13 10.16", "Ag 10.13 10.13 10.16", "Ag 7.17 7.17 10.16", "Ag 10.13 7.17 10.16", "Ag 1.44 4.32 10.12", "Ag 4.32 4.32 10.12", "Ag 1.44 1.44 10.12", "Ag 4.32 1.44 10.12", "Ag 10.09 4.31 10.11", "Ag 1.46 7.21 10.11", "Ag 7.21 4.31 10.11", "Ag 4.31 7.21 10.11", "Ag 1.46 10.09 10.11", "Ag 10.09 1.46 10.11", "Ag 4.31 10.09 10.11", "Ag 7.21 1.46 10.11", "Ag 11.52 11.52 8.13", "Ag 5.78 5.78 8.13", "Ag 11.52 5.78 8.13", "Ag 5.78 11.52 8.13", "Ag 8.65 5.78 8.13", "Ag 11.51 8.65 8.13", "Ag 5.78 8.65 8.13", "Ag 8.65 11.51 8.13", "Ag 2.88 2.88 8.12", "Ag 2.88 5.76 8.11", "Ag 0.01 2.88 8.11", "Ag 5.76 2.88 8.11", "Ag 2.88 0.01 8.11", "Ag 8.65 8.65 8.11", "Ag 8.65 2.88 8.10", "Ag 2.88 8.65 8.10"]}, "run_times": ["r²SCAN+rVV10 relaxation of the starting surface in our DFT code, with other functionals' single points (80 atoms): 1,541 s on 16 vCPUs (AMD EPYC).", "r²SCAN+rVV10 relaxations of a gas in our DFT code, with other functionals' single points, 6 runs (1 to 2 atoms): 29 to 625 s each on 8 vCPUs (AMD EPYC).", "relaxations with the treatment undone, on the learned potential PET-MAD-S (1.6): 38 s on 32 vCPUs (Intel Xeon).", "r²SCAN+rVV10 relaxations of the surfaces that products leave behind, in our DFT code, with other functionals' single points, 2 runs (79 to 80 atoms): 731 to 2,524 s each on 32 vCPUs (AMD EPYC).", "basin hopping on the learned potentials PET-MAD-XS and PET-MAD-S (1.6), 2 runs (81 atoms): 579 to 715 s each on 16 vCPUs (AMD EPYC).", "r²SCAN+rVV10 relaxations of a coverage's candidates in our DFT code, with other functionals' single points (81 atoms): 3,736 s on 32 vCPUs (Intel Xeon).", "relaxations with a learned potential, and not DFT, 3 runs (81 atoms): 1 s each on one shared H100."]}